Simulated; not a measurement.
{"formula": "Sr2Au2Ga", "space_group": "C2/c", "property": "optical response and colour of a metal", "method": {"name": "r²SCAN", "program": "dft", "known_error": "In our tests on 21 metals, its reflectance near 633 nm missed the measured one by 4 percentage points in the median, but by 19 to 28 in copper, TiN and AuAl₂, and in an earlier test by 38 in VN."}, "notes": ["The spectrum is that of independent particles, without local fields or spin–orbit coupling. The free electrons' damping isn't calculated, but taken as 0.1 eV. The transitions between bands are smeared by 0.1 eV, and their lifetimes, which would smooth peaks and dips, are left out.", "A reflectance is a flat surface's at normal incidence, and the colour is that of its mirror reflection in daylight. They and ε are means over polarisations. The film is free-standing and has that mean ε, and the sunlight is AM1.5G. The sphere is far smaller than the wavelength, and a value for a range is a mean over photon energy.", "r²SCAN puts the filled d bands of Au too high, so any transitions from them begin too low, in a true metal by some tenths of an eV.", "The lowest plasmon is taken as the first energy at which ε₁ rises through zero with an ε₂ under 2, or under 5 if that zero is sharp. The strongest peak of energy loss can lie far higher. Over 8 eV ε₁ often grazes zero, so the plasmon can be many eV wide, and another zero could have counted. Its energy hasn't been tested against measurement."], "structure": {"cell": {"a": 10.7, "b": 6.045, "c": 8.253, "beta": 103.96}, "sites": [["Sr", "8f", 0.1509, 0.1334, 0.1506], ["Au", "8f", 0.1294, 0.3701, 0.4937], ["Ga", "4e", 0, 0.6396, 0.25]], "relaxed_in": "r²SCAN", "starting_structure": "a calculated one, made by putting other elements into a structure from the Materials Project or the Crystallography Open Database and relaxing it with the learned potential PET-OMat"}, "values": {"unscreened_plasma_energy_of_free_electrons_eV": 3.26, "least_unscreened_plasma_energy_over_polarisations_eV": 2.94, "polarisation_of_plasmon_and_onset": "in the direction in which the crystal conducts best", "lowest_plasmon_eV": 9.03, "interband_onset_eV": null, "reflectance_percent": {"450 nm": 58, "550 nm": 62, "633 nm": 67, "650 nm": 67}, "permittivity_at_633_nm": {"ε1": -10, "ε2": 12}, "interband_ε2": {"0.5 eV": 74, "0.75 eV": 57, "1 eV": 36, "1.25 eV": 26, "1.5 eV": 21, "2 eV": 11, "3 eV": 4.6, "5 eV": 4.9}, "plasmonic_quality_−ε1/ε2_at_633_nm": 0.84, "colour_CIELAB": {"L*": 84, "a*": 0, "b*": 5, "C*": 5}, "sunlight_absorbed_by_an_opaque_piece_percent": 35, "daylight_through_a_10_nm_film_percent": 38, "width_of_hyperbolic_range_eV": 0.0, "absorption_of_a_small_sphere_in_water_um2_per_um3": {"400 to 700 nm": 33, "700 to 1350 nm": 5.3}, "mean_interband_ε2_from_800_to_2500_nm": 41}, "ground_state": {"method": "r²SCAN", "program": "dft", "energy_above_hull_meV_per_atom": 67, "magnetic_order": "none"}, "notes_on_the_results": {"notes": ["The free electrons' plasma energy is 3.26 eV (3.8 at 22° from c, 3.0 at 36° from a and 2.9 along b). The plasmon is given for light polarised in the direction in which the crystal conducts best. That polarisation's ε₁ first rises through zero at 3.60 eV, but with an ε₂ of 4.1 that is too damped to count as a plasmon. With such a loss a zero counts only if its width is under a fifth of its energy, and this one's width is more than that energy. The lowest zero that is sharp, or has little loss, is the plasmon at 9.03 eV.", "Up to 8 eV, the mean ε₂ of the transitions between bands has a local peak of 6.5 at 5.8 eV. For light polarised in the direction in which the crystal conducts best, the ε₂ of the transitions between bands is already over 1 at 0.3 eV, the lowest energy that is looked at, so no onset is given. A clear window, in which it stays under 1 just above the plasmon, is looked for only where the plasmon lies under 5 eV.", "At 633 nm, by axis, ε is −16 + 11i at 26° from c, −9.3 + 12i at 40° from a and −5.0 + 14i along b. Depending on the polarisation, the reflectance runs from 56 to 77%, a contrast of 21 points.", "Between 0.5 and 5 eV, a small sphere of it in water absorbs with its most prominent peak at 3.21 eV, where its cross-section for each volume is 76 μm² per μm³ and ε is −4.2 + 4.1i for the polarisation that absorbs most. The sphere's plasmon needs ε₁ near −3.5 and a small ε₂.", "From 3.38 eV to 5.82 eV, ε₁ is negative for one polarisation and positive for another, and that is the widest of several such stretches. But to count as hyperbolic it has to be larger in size than ε₂ in both, and no such range is 0.05 eV wide. Within that stretch it comes nearest at 3.60 eV, where ε is −1.9 + 3.5i at 3° from a and 1.2 + 4.3i nearly perpendicular to the ab plane."]}, "run_times": {"this_property": ["r²SCAN single point with independent-particle optics (10 atoms, 245 k-points, 164 bands, k·p interpolation between the k-points): 57 s on 16 vCPUs (AMD EPYC)."]}}